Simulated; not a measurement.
{"series": "Capture at the (-2/-3) level of v_Ga in zinc-blende GaAs, alone and with a neighbouring defect", "what_changes": "the neighbour", "about": "These values are gathered from the members' own records, and the series may have further members that aren't given here. A pair of members is compared in the methods that have both. The methods disagree on it if two put it in opposite orders, each by more than any stated margin, and it's otherwise too close to tell if one is within that margin. Signs are counted likewise. A percentage is null where the mean size is within the margin. Agreement between methods doesn't show that they're right.", "quantities": [{"quantity": "the level above the valence band, in eV", "methods_and_checks": ["DFT, in supercells of 120 to 224 sites, with the screened hybrid HSE06, r²SCAN with 1/ε∞ of exact exchange (DD-r²SCAN), the middle-range hybrid HISS and plain r²SCAN. Each has its own band edges and its own curves, along the line between the two charges' minima. A small v is a vacancy. HSE06's levels passed their lab check, missing 55 measured ones, mostly in Si, Ge and GaN, by 0.13 eV on average (10% of the gap), while HISS's and r²SCAN's failed it. HSE06's differences within a host missed by 0.14 eV, nearly their own mean size, its only three in oxides were about 0.4 eV too shallow, and no gate oxide or silicon nitride was checked."], "members": [{"member": "v_Ga", "HISS": 0.93}, {"member": "Be_Ga–v_Ga", "note": "Its own record has further notes.", "HISS": 0.88, "r²SCAN": 0.53}, {"member": "B_Ga–v_Ga", "note": "Its own record has further notes.", "DD-r²SCAN": 0.78, "HISS": 0.96}, {"member": "C_As–v_Ga", "note": "Its own record has further notes.", "HISS": 0.88, "r²SCAN": 0.52}, {"member": "N_As–v_Ga", "HISS": 0.89, "r²SCAN": 0.53}, {"member": "Mg_Ga–v_Ga", "note": "Its own record has further notes.", "DD-r²SCAN": 0.76}, {"member": "Si_As–v_Ga", "note": "Its own record has further notes.", "DD-r²SCAN": 1.09, "r²SCAN": 0.92}, {"member": "Zn_Ga–v_Ga", "note": "Its own record has further notes. The search for starts, in HSE06 or r²SCAN, met a state well under its own lowest Zn_Ga–v_Ga(-2), at this charge or another, in which the host had rearranged further or another defect had formed. That state wasn't taken as a start.", "DD-r²SCAN": 0.56, "HISS": 0.76}]}, {"quantity": "the mean of the two charges' relaxation energies, in eV", "methods_and_checks": ["DFT, in supercells of 120 to 224 sites, with the screened hybrid HSE06, r²SCAN with 1/ε∞ of exact exchange (DD-r²SCAN), the middle-range hybrid HISS and plain r²SCAN. Each has its own band edges and its own curves, along the line between the two charges' minima. A small v is a vacancy. These missed their lab check: 20 in HSE06, mostly in GaN, were too large by 0.17 eV on average (53% of their mean), as an offset and not a factor, though changes within a host were good to 28%."], "members": [{"member": "v_Ga", "note": "HSE06's, DD-r²SCAN's and r²SCAN's rest on an extended curve."}, {"member": "Be_Ga–v_Ga", "note": "Its own record has further notes. DD-r²SCAN's rests on an extended curve."}, {"member": "B_Ga–v_Ga", "note": "Its own record has further notes."}, {"member": "C_As–v_Ga", "note": "Its own record has further notes."}, {"member": "N_As–v_Ga"}, {"member": "Mg_Ga–v_Ga", "note": "Its own record has further notes."}, {"member": "Si_As–v_Ga", "note": "Its own record has further notes."}, {"member": "Zn_Ga–v_Ga", "note": "Its own record has further notes."}]}, {"quantity": "the classical barrier to capturing an electron, in eV, where the level is in the gap and the curves give one under 2.5", "methods_and_checks": ["DFT, in supercells of 120 to 224 sites, with the screened hybrid HSE06, r²SCAN with 1/ε∞ of exact exchange (DD-r²SCAN), the middle-range hybrid HISS and plain r²SCAN. Each has its own band edges and its own curves, along the line between the two charges' minima. A small v is a vacancy. These missed their lab check: half of 16 in HSE06 were 0.12 to 2.3 eV where the measured activation energy is under 0.09, so a high one doesn't show that the real capture is slow."], "members": [{"member": "v_Ga", "r²SCAN": 0.06}, {"member": "Be_Ga–v_Ga", "note": "Its own record has further notes. HSE06's, DD-r²SCAN's and HISS's rest on an extended curve."}, {"member": "B_Ga–v_Ga", "note": "Its own record has further notes.", "r²SCAN": 0.08}, {"member": "C_As–v_Ga", "note": "Its own record has further notes."}, {"member": "N_As–v_Ga"}, {"member": "Mg_Ga–v_Ga", "note": "Its own record has further notes.", "DD-r²SCAN": 0.02, "r²SCAN": 0.0}, {"member": "Si_As–v_Ga", "note": "Its own record has further notes. HISS's rests on an extended curve.", "DD-r²SCAN": 0.02, "HISS": 0.05, "r²SCAN": 0.01}, {"member": "Zn_Ga–v_Ga", "note": "Its own record has further notes.", "DD-r²SCAN": 0.01, "HISS": 0.01}]}, {"quantity": "the classical barrier to capturing a hole, in eV, where the level is in the gap and the curves give one under 2.5", "methods_and_checks": ["DFT, in supercells of 120 to 224 sites, with the screened hybrid HSE06, r²SCAN with 1/ε∞ of exact exchange (DD-r²SCAN), the middle-range hybrid HISS and plain r²SCAN. Each has its own band edges and its own curves, along the line between the two charges' minima. A small v is a vacancy. These missed their lab check: half of 16 in HSE06 were 0.12 to 2.3 eV where the measured activation energy is under 0.09, so a high one doesn't show that the real capture is slow."], "members": [{"member": "v_Ga", "note": "HSE06's and r²SCAN's rest on an extended curve."}, {"member": "Be_Ga–v_Ga", "note": "Its own record has further notes. HSE06's is 0.7 to 1.1, by where the extension begins. DD-r²SCAN's and r²SCAN's rest on an extended curve."}, {"member": "B_Ga–v_Ga", "note": "Its own record has further notes. HSE06's and r²SCAN's rest on an extended curve."}, {"member": "C_As–v_Ga", "note": "Its own record has further notes. HSE06's is 0.6 to 1.0, by where the extension begins. r²SCAN's rests on an extended curve."}, {"member": "N_As–v_Ga", "note": "HSE06's is 0.6 to 1.0, by where the extension begins. r²SCAN's rests on an extended curve."}, {"member": "Mg_Ga–v_Ga", "note": "Its own record has further notes. HSE06's is not found, as the level stops moving."}, {"member": "Si_As–v_Ga", "note": "Its own record has further notes. HSE06's is over 2.5."}, {"member": "Zn_Ga–v_Ga", "note": "Its own record has further notes. HSE06's is not found, as the level stops moving."}]}]}